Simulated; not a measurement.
{"formula": "PbFe2(AsO4)2(OH)2", "space_group": "C2/m", "property": "magnetocrystalline anisotropy and orbital moments", "method": {"name": "r²SCAN with spin–orbit coupling, in the projected form, by second variation, without the spins' canting", "program": "dft", "known_error": "On insulators with first-row d³ or high-spin d⁵ ions in our tests, it missed the measured anisotropy by up to 0.35 meV per magnetic atom. On eight of those in the DFT code, second variation missed by up to 0.13 meV, which was half of that crystal's measured value, and gave the wrong sign for one with a tiny anisotropy. r²SCAN has no unique form for spins that can tilt. On 60 random magnets with small cells, in the DFT code but with older PAW data and coarser k-meshes, the spin–orbit part in its multicollinear form, which we trust less, differed from the projected form's by a median of 21%, and had the other sign for 6."}, "notes": ["With so heavy an element, second variation can be a third off a self-consistent result.", "The anisotropy is for 0 K, and includes the dipolar energy. We haven't tested the orbital moments against measurements.", "An element's sites are numbered as they come in the structure.", "The remaining notes are on the crystal's structure and ground state.", "In our tests on oxides, the gap in r²SCAN with a U missed measured ones by 0.5 eV on average, and was about as often too wide as too narrow.", "r²SCAN+U can choose the wrong magnetic order, or give one to a crystal that really has none."], "caution": "Some of these results are doubtful; see the notes after them.", "values": {"anisotropy_constant_MJ_per_m3": 0.24, "anisotropy_energy_meV_per_magnetic_atom": 0.15, "easy_axis": "[0.47 0 1]", "direction_is_clear_of_the_known_error": false, "orbital_moments_μB": {"spins along [0.47 0 1]": {"Fe": 0.017}, "spins along [1 0 −0.23]": {"Fe": 0.015}}}, "structure": {"cell": {"a": 9.109, "b": 6.23, "c": 7.624, "beta": 114.01}, "sites": [["Pb", "2a", 0, 0, 0], ["Fe", "4f", 0.25, 0.25, 0.5], ["H", "4i", 0.2156, 0, 0.7383], ["As", "4i", 0.4194, 0, 0.2155], ["O", "4i", 0.1776, 0, 0.5983], ["O", "4i", 0.283, 0, 0.991], ["O", "4i", 0.3121, 0, 0.3591], ["O", "8j", 0.0353, 0.2761, 0.269]], "relaxed_in": "r²SCAN+U (U = 2.5 eV on Fe)", "starting_structure": "a measured one from the Crystallography Open Database"}, "ground_state": {"method": "r²SCAN+U", "program": "dft", "energy_above_hull_meV_per_atom": 6, "magnetic_order": "antiferromagnetic"}, "notes_on_the_results": {"notes": ["In the calculated order, spins are opposed in all of the Fe–Fe pairs at 3.12 Å. The real crystal's pattern can be another.", "Spin–orbit coupling is added to the collinear state by second variation. In r²SCAN the spin moments within atomic spheres are Fe ±3.89, O4 ±0.07 μB. This calculation leaves out the U, so its moments and gap differ from the ground state's. Without spin–orbit coupling, and on a rough k-mesh, the gap is about 1.5 eV.", "The easiest direction comes out as [0.47 0 1]. Spins along [1 0 −0.23] cost 0.150 meV per magnetic atom more, and along b, the hardest, 0.150. The barrier between the first two is K = 0.242 MJ/m³. In our tests on insulators semilocal functionals have missed by as much as this K, so which direction is easiest is in some doubt.", "In meV per magnetic atom, the energy along [1 0 −0.23] less that along [0.47 0 1] is made of +0.152 from spin–orbit coupling in second variation and −0.002 from the dipolar fields between the atoms (without a sample's shape). Half the change in each element's spin–orbit energy is Pb +0.028, Fe +0.104, H +0.000, As +0.004, O +0.017. That splits what two elements cause together equally between them, and would add up to the first part if second order were exact.", "Orbital moments are means over a site's atoms, projected on orthogonalised (Löwdin) atomic orbitals, in second variation, and positive where parallel to the atom's spin.", "The dipolar part is summed over the spin density of the run without spin–orbit coupling. It leaves out each atom's field on itself, taking an atom to be all the points that lie nearest to it. With touching spheres as the atoms, it would be −0.004 meV per magnetic atom, in place of −0.002.", "In its projected form, r²SCAN sees the spin density only along the direction that is being tested, so a tilt of the spins away from that direction has no exchange field. Symmetry lets the spins cant when they lie along some of these directions. The projected form leaves out the energy of that canting, which can exceed the whole anisotropy, and reverse its sign. Second variation in the multicollinear form, which includes canting but can also give an ion a false anisotropy, above all one of spin ½, would make the whole energy along [1 0 −0.23] less that along [0.47 0 1] +0.284 meV per magnetic atom, in place of +0.150.", "The finest k-mesh has 192 points, with a smearing of 0.05 eV. The directions are compared by their free energies at that smearing. The PAW data and the cutoff, of 594 eV, are the defaults of the DFT code."]}, "run_times": {"this_property": ["r²SCAN single point (34 atoms, 24 k-points, spin-polarised): 26 s on 8 vCPUs (Intel Xeon).", "NumPy and SciPy, dipolar sum over the spin density: 26 s on 8 vCPUs (Intel Xeon).", "r²SCAN single point with force-theorem magnetic anisotropy, continued from the converged state, 3 runs (34 atoms, 24 k-points, spin-polarised): from 1.8 min to 7.3 min (192-point k-mesh for the non-self-consistent bands) on 8 vCPUs (Intel Xeon), summing to 14 min.", "Together these used 2.0 vCPU-hours."]}}